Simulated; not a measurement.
{"material": "amorphous SiO₂/largely crystalline HfO₂ with an oxide layer of 50% Lu and 50% Tl", "family": "dipole layers between amorphous silica and largely crystalline hafnia", "design": {"dopant": "Tl", "codopant": "Lu", "share": 50}, "added_cations_1e14_per_cm2": {"Lu": 3.63, "Tl": 3.63}, "method": "Learned potentials made this structure. NEP89 quenched the two films, and PET-MAD relaxed them, and then, with every mass set to 25 u, melted the middle of the stack at 5000 K, held it at 3200 K for 4.5 ps, cooled it to 1400 K in 9 ps and then to 100 K, and relaxed it. r²SCAN at 500 eV (PAW, Γ point, dipole correction) then relaxed it for up to 12 steps, towards 0.12 eV/Å. Atoms tagged 0 stayed where the potentials put them, and those tagged 2 moved as one body. The undoped stacks' and crystalline oxides' values were calculated beforehand in the DFT code, with the same PAW files. A threshold shift is the vacuum step of a blank, which is the same stack with a layer of HfO₂, less this stack's.", "check_against_measurements": "This method missed its check: for six elements, differences between mean shifts were 0.32 V off, where 0.25 was allowed and predicting no change gives 0.44. That supports a large change's direction, and not its size. The other quantities are unchecked. No measured shift was compared for Lu. No measured shift was compared for Tl.", "limits": "There is no silicon channel, gate metal or fixed charge, and the layer was put at the interface by hand. The potentials have no explicit long-range electrostatics. PET-MAD's energies favour large dipoles more than r²SCAN's do, so it probably exaggerates differences between layers. The slab's free faces can set its gap. The melt's height is fixed by an assumed volume for each oxide, which the added thickness mostly repeats.", "note": "This is one small glass. Its step scatters from glass to glass by 0.6 to 1.2 V, depending on the layer, so only the mean of many is a prediction. A state's shares are as the DFT code divides it among the atoms, and another division would give other shares.", "zero_of_the_shifts": "The blank only adds HfO₂ to HfO₂, which should shift nothing, yet its vacuum step lies 0.26 ± 0.05 V from that of the stack with no layer, for an unknown cause. So the zero of these shifts is unsure by about that much, and those from the blank were mostly more negative than the measured ones.", "threshold_shift_of_all_cells_V": {"mean": -0.734, "standard_error": 0.084, "cells": 125, "mean_from_the_stack_with_no_layer": -0.454}, "r2SCAN": {"vacuum_step_hafnia_less_silica_eV": -0.189, "slab_gap_eV": 3.943, "highest_filled_state_shares": {"Si": 0.01, "O": 0.67, "Hf": 0.03, "Tl": 0.27, "Lu": 0.02}, "lowest_empty_state_shares": {"Si": 0.1, "O": 0.49, "Hf": 0.02, "Tl": 0.4, "Lu": 0.0}, "threshold_shift_V": -1.724, "largest_force_left_eV_per_angstrom": 0.096, "dopants": {"Lu": {"effective_coordination_number": 5.83, "oxygen_bond_angstrom": 2.228, "share_of_its_oxygens_on_Si": 0.3, "share_of_its_oxygens_on_Hf": 0.75}, "Tl": {"effective_coordination_number": 4.76, "oxygen_bond_angstrom": 2.764, "share_of_its_oxygens_on_Si": 0.6, "share_of_its_oxygens_on_Hf": 0.55}}, "Si_O_Si_bridges": 43, "oxygens_on_one_Si": 10, "O_O_bonds": 0}, "structure_from_the_learned_potentials": {"cell_angstrom": [10.5, 10.5, 29.0], "elements": "Si Si O O O O Si Si O Si Si Si O O Si O O O O O Si Si Si O Si Si O O Si Si O Si O O O O O Si Si O O O O O O O O O O O Si O Si O O O Si O O O Si O O O O O O O O Si Si O O O O O O O O Hf Hf O Hf Hf O O Hf O O Hf Hf O O O Hf O O O O O O O Hf O O Hf Hf Hf Hf O O Hf Hf O O O Hf Hf O O O O O O Hf O O Hf Hf O O O O Hf O O Hf O O O Hf O Hf O O Tl Lu O Lu Tl O O Lu O O Lu Tl Tl O O", "tags": "0101000101110111110101010110000011101111000110111011010110100001100110101222221122222221122112121212111111122221122122211121221212122111112211111111111111111111", "positions_angstrom": [[0.085, 1.847, 6.249], [1.192, 8.411, 9.354], [5.733, 1.923, 8.911], [1.589, 4.255, 10.155], [9.48, 2.924, 5.617], [9.494, 8.159, 6.189], [8.336, 3.964, 6.244], [2.526, 0.142, 11.232], [6.788, 7.422, 5.959], [2.627, 3.268, 10.893], [6.857, 1.236, 9.916], [4.185, 4.251, 13.396], [6.843, 3.628, 5.67], [5.208, 8.177, 11.889], [5.208, 9.251, 10.657], [3.324, 8.336, 13.815], [8.251, 6.567, 10.883], [0.964, 9.138, 14.826], [8.656, 5.58, 6.14], [9.49, 7.653, 13.018], [0.212, 9.227, 6.54], [0.06, 4.669, 10.337], [4.4, 2.756, 8.516], [9.346, 3.734, 15.427], [8.275, 7.118, 6.62], [9.104, 6.886, 9.503], [1.762, 9.515, 10.362], [4.267, 8.167, 5.177], [3.259, 9.254, 5.928], [3.869, 7.798, 8.296], [1.657, 8.867, 5.816], [5.261, 3.991, 5.931], [8.97, 6.356, 15.829], [9.96, 5.552, 9.094], [2.137, 10.423, 12.765], [4.216, 2.88, 5.306], [5.62, 0.461, 13.216], [6.312, 1.904, 12.954], [9.112, 6.29, 12.347], [3.892, 3.381, 9.893], [1.594, 2.156, 5.7], [10.28, 0.24, 6.053], [2.362, 7.375, 8.724], [4.872, 8.128, 9.501], [4.074, 10.388, 10.855], [8.092, 7.309, 8.241], [8.297, 1.478, 9.186], [2.989, 3.935, 12.309], [6.906, 1.926, 11.395], [3.715, 9.208, 7.498], [8.375, 5.028, 15.055], [8.349, 5.308, 13.401], [5.203, 6.975, 5.856], [7.382, 2.09, 14.158], [8.313, 3.641, 7.825], [5.869, 8.023, 14.35], [2.361, 9.638, 14.163], [0.012, 2.103, 7.85], [10.352, 7.792, 10.034], [4.516, 6.73, 7.296], [3.172, 1.799, 5.977], [5.078, 5.465, 5.231], [3.427, 1.845, 7.588], [10.353, 5.37, 11.764], [9.725, 3.298, 10.168], [3.462, 0.288, 5.42], [4.916, 3.97, 7.543], [5.418, 3.324, 12.887], [6.504, 10.125, 10.168], [9.313, 2.744, 8.718], [4.711, 7.592, 13.342], [0.502, 9.185, 8.158], [2.951, 9.697, 20.18], [4.392, 4.374, 22.01], [1.915, 2.618, 23.768], [4.724, 6.123, 23.822], [9.974, 2.616, 23.822], [1.915, 6.121, 23.768], [2.849, 0.217, 15.289], [8.934, 9.998, 18.117], [3.281, 9.62, 22.295], [7.164, 9.622, 23.766], [5.869, 7.869, 23.396], [0.617, 4.366, 23.397], [4.391, 0.871, 22.011], [1.864, 7.871, 21.809], [0.616, 7.867, 23.396], [4.532, 7.731, 19.051], [2.709, 4.607, 18.101], [0.62, 0.867, 23.397], [8.532, 9.619, 22.294], [0.059, 4.834, 17.916], [8.324, 6.087, 20.058], [9.644, 0.868, 22.01], [3.506, 2.184, 16.213], [7.114, 7.867, 21.809], [3.695, 3.763, 14.841], [1.915, 9.619, 23.768], [7.424, 0.884, 17.877], [7.166, 6.122, 23.769], [5.891, 5.535, 19.312], [0.739, 6.673, 19.435], [7.51, 4.206, 19.639], [5.891, 2.827, 19.719], [2.986, 0.841, 17.959], [2.428, 7.726, 19.634], [4.378, 4.122, 19.162], [3.28, 6.123, 22.295], [5.866, 0.87, 23.397], [4.723, 9.62, 23.821], [7.162, 2.619, 23.766], [4.269, 9.619, 18.245], [10.219, 2.932, 17.189], [9.974, 6.117, 23.819], [1.864, 4.37, 21.812], [7.699, 8.079, 18.272], [8.531, 2.617, 22.296], [8.531, 6.118, 22.294], [4.721, 2.623, 23.823], [5.23, 9.225, 16.649], [3.096, 2.786, 20.16], [10.073, 8.566, 17.147], [9.642, 4.366, 22.011], [0.639, 2.67, 19.149], [3.281, 2.622, 22.294], [7.114, 0.869, 21.81], [8.386, 2.498, 20.268], [5.866, 4.371, 23.398], [1.366, 4.63, 19.512], [7.111, 4.371, 21.812], [6.871, 4.686, 15.509], [1.864, 0.872, 21.81], [9.642, 7.869, 22.007], [6.105, 10.018, 15.035], [0.417, 10.342, 18.963], [3.124, 5.867, 20.22], [6.881, 1.012, 19.784], [8.159, 3.668, 17.856], [4.392, 7.872, 22.008], [9.974, 9.617, 23.821], [1.788, 1.057, 19.685], [2.488, 8.573, 17.792], [6.463, 7.634, 19.703], [5.754, 9.817, 19.641], [9.907, 0.932, 16.891], [1.836, 5.43, 15.898], [6.828, 2.697, 16.352], [5.289, 1.279, 15.809], [9.469, 6.686, 18.1], [5.237, 6.409, 16.403], [8.385, 9.972, 20.079], [4.494, 5.914, 13.275], [9.439, 8.327, 15.001], [4.819, 3.283, 17.361], [2.164, 1.71, 10.924], [1.248, 10.09, 16.845], [9.75, 1.863, 13.715], [5.894, 5.351, 10.61], [7.988, 9.763, 15.408], [1.506, 2.667, 16.306]]}, "structure_after_r2SCAN": {"cell_angstrom": [10.5, 10.5, 29.0], "elements": "Si Si O O O O Si Si O Si Si Si O O Si O O O O O Si Si Si O Si Si O O Si Si O Si O O O O O Si Si O O O O O O O O O O O Si O Si O O O Si O O O Si O O O O O O O O Si Si O O O O O O O O Hf Hf O Hf Hf O O Hf O O Hf Hf O O O Hf O O O O O O O Hf O O Hf Hf Hf Hf O O Hf Hf O O O Hf Hf O O O O O O Hf O O Hf Hf O O O O Hf O O Hf O O O Hf O Hf O O Tl Lu O Lu Tl O O Lu O O Lu Tl Tl O O", "tags": "0101000101110111110101010110000011101111000110111011010110100001100110101222221122222221122112121212111111122221122122211121221212122111112211111111111111111111", "positions_angstrom": [[0.085, 1.847, 6.249], [1.208, 8.428, 9.355], [5.733, 1.923, 8.911], [1.587, 4.305, 10.076], [9.48, 2.924, 5.617], [9.494, 8.159, 6.189], [8.336, 3.964, 6.244], [2.558, 0.223, 11.134], [6.788, 7.422, 5.959], [2.62, 3.333, 10.841], [6.88, 1.268, 9.897], [4.205, 4.394, 13.286], [6.843, 3.628, 5.67], [5.207, 8.308, 11.832], [5.221, 9.324, 10.578], [3.365, 8.448, 13.773], [8.273, 6.639, 10.872], [1.015, 9.316, 14.715], [8.656, 5.58, 6.14], [9.642, 7.741, 12.939], [0.212, 9.227, 6.54], [0.059, 4.698, 10.302], [4.4, 2.756, 8.516], [9.405, 3.929, 15.339], [8.275, 7.118, 6.62], [9.117, 6.917, 9.492], [1.776, 9.554, 10.335], [4.267, 8.167, 5.177], [3.259, 9.254, 5.928], [3.869, 7.798, 8.296], [1.657, 8.867, 5.816], [5.261, 3.991, 5.931], [9.028, 6.553, 15.748], [9.943, 5.574, 9.064], [2.243, 10.542, 12.678], [4.216, 2.88, 5.306], [5.578, 0.65, 13.146], [6.316, 2.067, 12.876], [9.17, 6.386, 12.307], [3.904, 3.427, 9.869], [1.594, 2.156, 5.7], [10.28, 0.24, 6.053], [2.362, 7.375, 8.724], [4.903, 8.157, 9.459], [4.09, 10.479, 10.687], [8.092, 7.309, 8.241], [8.313, 1.476, 9.157], [2.977, 4.026, 12.245], [6.947, 2.014, 11.339], [3.715, 9.208, 7.498], [8.418, 5.215, 15.004], [8.354, 5.467, 13.356], [5.203, 6.975, 5.856], [7.357, 2.285, 14.091], [8.313, 3.641, 7.825], [5.926, 8.162, 14.25], [2.434, 9.776, 14.086], [0.012, 2.103, 7.85], [10.377, 7.798, 10.025], [4.516, 6.73, 7.296], [3.172, 1.799, 5.977], [5.078, 5.465, 5.231], [3.427, 1.845, 7.588], [10.37, 5.407, 11.724], [9.73, 3.321, 10.155], [3.462, 0.288, 5.42], [4.916, 3.97, 7.543], [5.439, 3.492, 12.73], [6.55, 10.16, 10.141], [9.313, 2.744, 8.718], [4.746, 7.714, 13.279], [0.502, 9.185, 8.158], [3.058, 9.987, 20.048], [4.499, 4.675, 21.881], [2.022, 2.919, 23.638], [4.831, 6.424, 23.692], [10.081, 2.917, 23.693], [2.022, 6.422, 23.639], [2.934, 0.362, 15.194], [9.032, 10.243, 18.027], [3.388, 9.921, 22.165], [7.271, 9.923, 23.637], [5.976, 8.17, 23.267], [0.725, 4.667, 23.268], [4.499, 1.172, 21.881], [1.971, 8.172, 21.68], [0.724, 8.168, 23.267], [4.633, 8.025, 18.953], [2.806, 4.871, 17.962], [0.727, 1.168, 23.268], [8.639, 9.92, 22.165], [0.15, 5.073, 17.8], [8.429, 6.377, 19.925], [9.751, 1.169, 21.88], [3.577, 2.39, 16.144], [7.221, 8.168, 21.68], [3.775, 3.92, 14.741], [2.022, 9.92, 23.638], [7.54, 1.147, 17.764], [7.273, 6.423, 23.64], [5.989, 5.827, 19.172], [0.855, 6.933, 19.304], [7.6, 4.498, 19.514], [5.986, 3.116, 19.599], [3.06, 1.09, 17.842], [2.537, 8.001, 19.511], [4.468, 4.412, 19.047], [3.388, 6.424, 22.166], [5.974, 1.17, 23.268], [4.83, 9.92, 23.692], [7.269, 2.92, 23.637], [4.375, 9.887, 18.108], [10.29, 3.157, 17.112], [10.082, 6.418, 23.69], [1.971, 4.671, 21.682], [7.799, 8.366, 18.158], [8.638, 2.918, 22.166], [8.638, 6.419, 22.165], [4.828, 2.924, 23.693], [5.356, 9.35, 16.554], [3.181, 3.084, 20.028], [10.154, 8.806, 17.021], [9.749, 4.666, 21.881], [0.729, 2.924, 19.038], [3.388, 2.923, 22.165], [7.221, 1.17, 21.681], [8.484, 2.792, 20.142], [5.973, 4.672, 23.269], [1.476, 4.892, 19.384], [7.219, 4.672, 21.682], [6.912, 4.891, 15.455], [1.971, 1.173, 21.68], [9.75, 8.169, 21.878], [6.137, 10.175, 14.929], [0.509, 10.604, 18.851], [3.238, 6.134, 20.083], [6.984, 1.313, 19.669], [8.234, 3.918, 17.746], [4.5, 8.172, 21.879], [10.081, 9.918, 23.692], [1.885, 1.317, 19.568], [2.586, 8.835, 17.679], [6.567, 7.926, 19.587], [5.848, 10.123, 19.501], [10.002, 1.158, 16.752], [1.815, 5.57, 15.712], [6.866, 2.897, 16.278], [5.335, 1.418, 15.789], [9.574, 6.929, 17.995], [5.226, 6.61, 16.337], [8.482, 10.256, 19.971], [4.513, 6.047, 13.144], [9.496, 8.515, 14.896], [4.886, 3.498, 17.258], [2.149, 1.776, 10.822], [1.322, 10.306, 16.725], [9.737, 1.837, 13.817], [5.968, 5.367, 10.586], [8.043, 9.991, 15.193], [1.577, 2.912, 16.208]]}, "run_times": ["melt and quench of 2 cells with the learned potential PET-MAD, 64 runs (160 atoms): 1,968 to 5,215 s each on 4 vCPUs (AMD EPYC, Intel Xeon).", "r²SCAN relaxation, 125 runs (160 atoms): 128 to 1,288 s each on 16 vCPUs (AMD EPYC, Intel Xeon).", "HSE06 single point, 4 runs (160 atoms): 514 to 918 s each on 16 vCPUs (AMD EPYC, Intel Xeon)."]}